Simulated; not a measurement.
{"formula": "Sr4Sn3O10", "space_group": "I4/mmm", "property": "Bader charges", "method": {"name": "r²SCAN, with Bader's analysis of the density", "program": "our DFT code", "known_error": "In our tests on over 100 crystals, our DFT code's and VASP's mean charges of an element differed by 0.01 e in the median, and by about 0.3 e at most, in perchlorates, where our DFT code's match a calculation with all the electrons."}, "notes": ["A Bader charge is not an oxidation state: in a salt it's usually smaller, and in an alloy it also counts how the atoms share the space.", "Our own script averages the atoms' charges, and gives any maximum of the density on a bond between two like atoms of a non-metal or metalloid to those atoms.", "The values leave out spin–orbit coupling.", "The remaining notes are on the crystal's structure and ground state.", "The gap in r²SCAN is typically 20 to 30% too narrow, by our tests."], "values": {"mean_charges_e": {"Sr": 1.62, "Sn": 2.61, "O": -1.43}, "mean_basin_volumes_Å3": {"Sr": 16.9, "Sn": 9.2, "O": 14.2}}, "structure": {"cell": {"a": 4.063, "c": 28.777}, "sites": [["Sr", "4e", 0, 0, 0.2963], ["Sr", "4e", 0, 0, 0.4304], ["Sn", "2a", 0, 0, 0], ["Sn", "4e", 0, 0, 0.1416], ["O", "4c", 0, 0.5, 0], ["O", "4e", 0, 0, 0.0706], ["O", "4e", 0, 0, 0.2127], ["O", "8g", 0, 0.5, 0.14]], "relaxed_in": "r²SCAN", "starting_structure": "a calculated one from the Open Quantum Materials Database"}, "ground_state": {"method": "r²SCAN", "program": "our DFT code", "energy_above_hull_meV_per_atom": 20, "magnetic_order": "none"}, "run_times": {"this_property": ["Our DFT code, r²SCAN single point with Bader charges (17 atoms, 243 k-points): 28 s on 4 vCPUs (AMD EPYC)."]}}